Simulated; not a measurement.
{"molecule": "CBr3I", "what": "The cross section and rate for the ionisation of tribromoiodomethane by electrons, with its polarisability, in the gas", "formula": "CBr3I", "about": "Each species is calculated as one molecule in vacuum, in its lowest form found. Molecules are chosen to fill series, and some have never been made.", "series": ["The ions of MBr3I, in the gas", "The ions of CIX3, in the gas", "The ions of CBr3X, in the gas", "The ions of CBrₙI, in the gas", "The ions of CBr₄₋ₙIₙ, in the gas"], "method": {"structure": "The lowest form found of the neutral, a singlet, from starts that the learned potential OrbMol-v2 proposed. It was relaxed in ωB97X-D3(BJ), in PySCF.", "cross_section": "The binary-encounter-Bethe (BEB) model of Kim and Rudd (Phys. Rev. A 50, 3954), a formula with no fitted constant, on the binding and kinetic energies of Hartree–Fock orbitals from PySCF 2.15.1. Those are in def2-TZVP. The level with the largest share (92%) of the orbital that ωB97X-D3(BJ)'s ion lacks is moved to ωB97M-V's vertical ionisation energy, as is any that lies above that, and the others keep Hartree–Fock's energies, which are often too deep. The rates depend strongly on those levels, so they're rougher than the peak. It's the total over all the ions that a collision gives, but leaves out excitation followed by autoionisation. Orbitals of like energies are listed together. Atoms beyond Ne have that basis uncontracted, and SBKJC core potentials, after Huo and Kim (Chem. Phys. Lett. 319, 576). Ionisation from those cores is left out.", "on_G₀W₀'s_levels": "The same sum, on ωB97X-D3(BJ)'s orbitals in that basis, with their binding energies from PySCF's G₀W₀ (density-fitted, by analytic continuation), and with no level moved. Each estimates a band of the photoelectron spectrum, without spin–orbit coupling, though beyond about 20 eV a real band often breaks up into satellites. Levels that DFT puts deeper than 40 eV only keep DFT's energies, and are marked so. A level's make-up is Löwdin's, in the free atoms' orbitals.", "dipole_and_polarisability": "ωB97M-V without its VV10 term, in PySCF, with all electrons in x2c-TZVPPall and diffuse functions. The polarisability is the electronic part alone, from the dipole in small static fields."}, "checks_against_measurements": ["On 13 measured peak cross sections of main-group molecules (etchants, CO2 and halides of Si, Ga, Ge and Sn), BEB on Hartree–Fock's levels is off by a mean of 1.54 Å² (20.6%), and it misses the limits that were set beforehand (20% in values, 50% in their differences, and 85% of those with the right sign). Its mean signed error is -9.8%, and its largest is 3.71 Å². Its differences between related molecules are 38% off, and 10 of the 11 that are clearly not zero have the right sign. On those 13, BEB on G₀W₀'s levels is off by 22.7%, and misses the limits too. On 7 more (alcohols, oxides of nitrogen and C2H2), which are too few to judge, the two are off by 12.5% and 20.6%, or 16.1% and 19.5% with a rough value for SiMe4.", "The rates, and the cross sections away from the peak, aren't checked.", "On 240 measured photoelectron bands up to 20 eV, of 50 small closed-shell molecules with no metal (matched in order), G₀W₀ is off by a mean of 0.24 eV (1.6%) and at most 1.0 eV, which passes the limit of 3% that was set beforehand. On 58 measured first bands of closed shells, many with heavy atoms, G₀W₀ is off by a mean of 0.15 eV (1.3%) and at most 0.5 eV, which passes the limit of 3% that was set beforehand. Radicals' aren't checked.", "On 16 measured polarisabilities (of hydrides, halides, three metallocenes and OsO4), ωB97M-V is off by a mean of 0.31 Å³ (3.6%), which passes the limit of 6% that was set beforehand, as do its trends. It had no case like this one, so this counts as unchecked."], "vertical_ionisation_energy_eV": {"ωB97M-V": 9.6, "PBE0-D3(BJ)": 9.35, "r²SCAN-D4": 9.17, "B2GP-PLYP-D3(BJ)": 9.55, "CCSD(T)": 9.62}, "Hartree–Fock_orbitals_[binding_eV,kinetic_eV,electrons]": [[10.3, 16.1, 4, "moved to the ionisation energy"], [11.1, 20.6, 2], [11.4, 20.7, 2], [11.6, 19.7, 4], [12.7, 17.3, 4], [15.7, 19.4, 2], [16.1, 21.9, 4], [21.3, 26.2, 2], [25.7, 14.0, 2], [28.8, 14.5, 4], [32.2, 18.9, 2], [311.6, 436.5, 2]], "BEB_cross_section_Å²": {"10 eV": 0.164, "12 eV": 1.29, "15 eV": 4.31, "20 eV": 8.95, "30 eV": 14.4, "50 eV": 18.1, "70 eV": 18.3, "100 eV": 17.1, "200 eV": 12.7, "500 eV": 7.11, "1000 eV": 4.22}, "its_peak": {"eV": 61, "Å²": 18.4}, "BEB_rate_coefficient_for_Maxwellian_electrons_m³_per_s": {"kT = 2 eV": {"value": 7.1e-16, "with_the_methods'_highest_and_lowest_ionisation_energies": [7e-16, 8.5e-16]}, "kT = 3 eV": {"value": 5.4e-15, "with_the_methods'_highest_and_lowest_ionisation_energies": [5.4e-15, 6.1e-15]}, "kT = 5 eV": {"value": 3.2e-14, "with_the_methods'_highest_and_lowest_ionisation_energies": [3.2e-14, 3.5e-14]}, "kT = 10 eV": {"value": 1.5e-13, "with_the_methods'_highest_and_lowest_ionisation_energies": [1.5e-13, 1.6e-13]}}, "on_G₀W₀'s_levels": {"G₀W₀_levels_[binding_eV,kinetic_eV,electrons,make-up]": [[9.9, 16.9, 4, "68% I 5p, 32% Br 4p"], [10.4, 20.8, 2, "100% Br 4p"], [11.0, 19.7, 6, "80% Br 4p"], [11.9, 17.2, 4, "90% Br 4p"], [14.7, 20.2, 2, "34% C 2p, 30% Br 4p"], [15.1, 22.6, 4, "53% Br 4p, 33% C 2p"], [19.2, 27.8, 2, "28% Br 4s, 25% Br 4p"], [22.5, 13.7, 2, "63% I 5s"], [24.9, 14.8, 4, "83% Br 4s"], [27.4, 19.1, 2, "52% Br 4s, 33% C 2s"], [285.2, 436.0, 2, "100% C 1s", "DFT's"]], "BEB_cross_section_Å²": {"10 eV": 0.0404, "12 eV": 1.49, "15 eV": 4.91, "20 eV": 10.0, "30 eV": 16.0, "50 eV": 19.9, "70 eV": 19.9, "100 eV": 18.5, "200 eV": 13.7, "500 eV": 7.61, "1000 eV": 4.51}, "its_peak": {"eV": 60, "Å²": 20.1}, "BEB_rate_coefficient_for_Maxwellian_electrons_m³_per_s": {"kT = 2 eV": 7.8e-16, "kT = 3 eV": 6.1e-15, "kT = 5 eV": 3.6e-14, "kT = 10 eV": 1.7e-13}, "agreement": "Its first level, at 9.89 eV, is within 1% of ωB97M-V's vertical ionisation energy without its spin–orbit shift. Its peak is 9% above that on Hartree–Fock's levels, and its rate at kT = 3 eV is 12% above theirs."}, "in_ωB97M-V": {"dipole_moment_D": 0.33, "mean_polarisability_Å³": 16.4}, "atoms_in_ωB97X-D3(BJ)_Å": "C 0.000 0.000 0.000; Br 0.500 -1.854 -0.001; Br 0.073 0.678 -1.795; Br 1.222 0.988 1.104; I -1.971 0.206 0.757", "run_times": ["ωB97X-D3(BJ) relaxations of a neutral species, with its vibrations, and its single points in four functionals and with spin–orbit coupling, and its ions at that structure, its Hartree–Fock orbitals and its dipole in small fields, in PySCF (5 atoms): 657 s on 8 vCPUs (Intel Xeon).", "ωB97X-D3(BJ) single points of a neutral and its cation, with the neutral's Hartree–Fock orbitals and G0W0 levels, in PySCF (5 atoms): 130 s on 4 vCPUs (AMD EPYC)."]}